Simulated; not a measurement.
{"formula": "Sr2Ni3RhAs4", "space_group": "P-4m2", "property": "relaxed structure and formation energy", "method": {"name": "r²SCAN", "program": "dft", "known_error": "On magnetic metals in our tests, it missed measured formation enthalpies by 0.08 eV per atom and volumes by 2% on average. Its competing phases and elements may have used any of our builds. Put on one zero, their energies agreed within 0.13 meV per atom in nine of ten, but about one magnetic run in fifty ended in another state."}, "notes": ["A learned potential took the relaxation's first steps, and DFT finished it. No distortion of lower symmetry was looked for, except any that an order of spins or orbitals brings, so the crystal may be unstable against one.", "The hull is built from a list of measured and predicted phases of these elements, in the same method. Most of those were relaxed by a learned potential and then loosely by DFT, which in a few left the potential's cell as it was.", "In our tests the cohesive energies of 22 transition metals missed by 0.4 eV per atom on average, and a compound carries its elements' errors in proportion.", "The states at the Fermi level are averaged over about 0.1 eV.", "A label such as Ni1 counts that element's sites, in the structure's order.", "Our list of phases has no other structure of this formula, so none was compared.", "r²SCAN can give a metal moments that are too large, or that the real one lacks, and can choose the wrong order."], "caution": "Some of these results are doubtful; see the notes after them.", "values": {"formation_energy_eV_per_atom": -0.734, "energy_above_hull_meV_per_atom": 35, "cohesive_energy_eV_per_atom": 4.18, "band_gap_eV": 0.0, "states_at_fermi_level_per_eV_per_atom": 0.57, "unenhanced_sommerfeld_coefficient_mJ_per_K2_per_mol_of_atoms": 1.34, "density_g_per_cm3": 7.13, "volume_Å3_per_atom": 17.56, "magnetic_order": "antiferromagnetic", "kind_of_order_is_decided_in_this_method": false, "net_moment_μB_per_formula_unit": 0.0, "dimensions_of_bonding": 3, "is_polar": false, "nearest_neighbours_Å": {"Ni–As": 2.4, "Rh–As": 2.5, "Sr–As": 3.2}, "neighbours": {"Sr": "8 As (4 at 3.20 and 4 at 3.21 Å) [1 more As at 3.83 Å]", "Ni1": "4 As at 2.50 Å and 4 Rh at 2.99 Å [NiAs₄ tetrahedron, angles 107 to 115°]", "Ni2": "5 As (4 at 2.40 and 1 at 2.44 Å) [distorted NiAs₅ square pyramid]", "Rh": "4 As at 2.50 Å and 4 Ni at 2.99 Å [RhAs₄ tetrahedron, angles 107 to 115°]", "As1 and As2": "4 Ni at 2.40 Å and 4 Sr at 3.20 Å", "As3": "3 Ni (1 at 2.44 and 2 at 2.50 Å), 2 Rh at 2.50 Å and 4 Sr at 3.21 Å"}, "shortest_distances_of_other_pairs_Å": {"Sr–Ni": 3.26, "Sr–Rh": 3.27, "Ni–Ni": 3.74}, "lowest_mixture_of_other_formulas": [{"formula": "SrNi2As2", "space_group": "I4/mmm", "share_of_atoms": 0.75, "formation_energy_eV_per_atom": -0.729, "structure_is_from": "the Materials Project"}, {"formula": "SrRh2As2", "space_group": "I4/mmm", "share_of_atoms": 0.25, "formation_energy_eV_per_atom": -0.89, "structure_is_from": "the Materials Project"}], "energy_above_that_mixture_meV_per_atom": 35}, "structure": {"cell": {"a": 4.234, "c": 9.796}, "sites": [["Sr", "2g", 0, 0.5, 0.2546], ["Ni", "1a", 0, 0, 0], ["Ni", "2g", 0, 0.5, 0.6145], ["Rh", "1b", 0.5, 0.5, 0], ["As", "1c", 0.5, 0.5, 0.5], ["As", "1d", 0, 0, 0.5], ["As", "2g", 0, 0.5, 0.8635]], "relaxed_in": "r²SCAN", "before_relaxation": {"source": "a calculated one from the Alexandria database", "space_group": "P-4m2", "cell": {"a": 4.292, "c": 9.769}, "sites": [["Sr", "2g", 0, 0.5, 0.2541], ["Ni", "1a", 0, 0, 0], ["Ni", "2g", 0, 0.5, 0.6169], ["Rh", "1b", 0.5, 0.5, 0], ["As", "1c", 0.5, 0.5, 0.5], ["As", "1d", 0, 0, 0.5], ["As", "2g", 0, 0.5, 0.8674]]}}, "notes_on_the_results": {"notes": ["Through its 8 As, Sr shares faces with 4 Sr and 5 Ni, edges with 4 Sr, 2 Ni and 2 Rh, and corners with 4 Sr, 8 Ni and 4 Rh. Through its 4 As, Ni1 shares edges with 4 Sr and 4 Rh, and corners with 8 Sr and 8 Ni (Ni–As–Ni 115 to 122°). Through its 5 As, Ni2 shares faces with 5 Sr, edges with 4 Ni, and corners with 4 Sr, 6 Ni (Ni–As–Ni 122 to 124°) and 2 Rh. Through its 4 As, Rh shares edges with 4 Sr and 4 Ni, and corners with 8 Sr, 4 Ni and 4 Rh (Rh–As–Rh 115°).", "The formation energy is relative to fcc Sr (ferromagnetic in r²SCAN, unlike the real metal; the moments lower that metal by about 8 meV per Sr atom), ferromagnetic fcc Ni, fcc Rh and black As (not its usual form).", "The magnetic order is undecided, since the lowest states are too close to rank with confidence."]}, "run_times": {"relaxation_and_ground_state": ["The learned potential PET-OMat, first guess at the structure, which DFT may not use (10 atoms): 14 s on 4 vCPUs (AMD EPYC).", "r²SCAN single point, 11 runs: from 20 s (10 atoms, 64 k-points, spin-polarised) to 1.9 min (20 atoms, 98 k-points, spin-polarised, light settings) on 4 vCPUs (Intel Xeon), summing to 10 min.", "r²SCAN single point, 5 runs (spin-polarised): from 14 s (10 atoms, 576 k-points) to 94 s (20 atoms, 288 k-points) on 16 vCPUs, summing to 4.5 min.", "r²SCAN relaxation, 2 runs (spin-polarised): 14 s (10 atoms, 256 k-points, 5 steps) and 2.5 min (20 atoms, 288 k-points, 4 steps) on 16 vCPUs.", "r²SCAN single point, 3 runs (20 atoms, spin-polarised, light settings): from 2.1 min to 6.5 min (both of those: 108 k-points) on 16 vCPUs (Intel Xeon), summing to 11 min.", "r²SCAN single point with band energies (20 atoms, 288 k-points, bands at 77 k-points, spin-polarised): 3.6 min on 16 vCPUs (Intel Xeon).", "Together these used 6.6 vCPU-hours."]}}